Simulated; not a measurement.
{"formula": "LuSi", "space_group": "Cmcm", "property": "relaxed structure and ground state", "method": {"name": "rVV10", "program": "VASP 6.6.1", "in_general": "The crystal is relaxed with density functional theory in VASP, a plane-wave PAW code, using rVV10, a nonlocal van der Waals functional, with spin. DFT starts from a learned potential's guess (PET-MAD or PET-OMat) where that lies near the starting structure, and from the starting structure too where the guess goes far. A few collinear magnetic orders are tried wherever a moment survives, and the relaxation keeps the starting symmetry unless such an order lowers it. All this is at 0 K, for perfectly ordered crystals, without zero-point energy, spin–orbit coupling or a Hubbard U. VASP gives the energies, forces and stresses, and our own optimiser moves the atoms and the cell, with the stress corrected for the finite cutoff."}, "values": {"volume_Å3_per_atom": 20.15, "density_g_per_cm3": 8.37, "formation_energy_eV_per_atom": -0.693, "band_gap_eV": 0.0, "magnetic_order": "none"}, "structure": {"cell": {"a": 4.163, "b": 10.287, "c": 3.765}, "sites": [["Lu", "4c", 0, 0.1406, 0.25], ["Si", "4c", 0, 0.4207, 0.25]], "relaxed_in": "rVV10", "starting_structure": "a calculated one from the Materials Project", "before_relaxation": {"space_group": "Cmcm", "cell": {"a": 4.155, "b": 10.261, "c": 3.744}, "sites": [["Lu", "4c", 0, 0.1407, 0.25], ["Si", "4c", 0, 0.4216, 0.25]]}}, "notes_on_the_results": {"notes": ["Relaxed LuSi: space group Cmcm, 4 atoms in the primitive cell, 20.15 Å³ per atom, 8.37 g/cm³", "Neighbours: Lu has 7 Si (5 at 2.88 and 2 at 3.07 Å) and 6 Lu (2 at 3.45 and 4 at 3.60 Å). Si has 2 Si at 2.49 Å (98° apart) and 7 Lu (5 at 2.88 and 2 at 3.07 Å).", "Formation energy: −0.693 eV per atom, from hcp Lu (space group P6_3/mmc) and Si (space group Fd-3m).", "Magnetism: no moments. No lower state came from starting with parallel spins.", "Band gap (rVV10): none, so it is a metal. The density of states at the Fermi level, averaged over about 0.1 eV, is 0.47 per eV per atom."]}, "run_times": {"this_calculation": ["VASP, rVV10 single point, 3 runs (4 atoms, light settings): from 28 s (75 k-points, spin-polarised) to 47 s (270 k-points, spin-polarised) on 16 vCPUs (AMD EPYC), summing to 1.7 min.", "The learned potential PET-OMat, finite-difference Hessian to precondition DFT's relaxation, 2 runs (4 atoms): 12 s each on 4 vCPUs (AMD EPYC).", "VASP, rVV10 relaxation, 2 runs (4 atoms, 4 steps): 1.8 min (240 k-points) and 4.6 min (1,408 k-points) on 16 vCPUs (AMD EPYC).", "VASP, rVV10 single point with band energies (4 atoms, 576 k-points, bands at 250 k-points): 71 s on 16 vCPUs (AMD EPYC).", "Together these used 2.5 vCPU-hours."]}}